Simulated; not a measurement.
{"formula": "PdTeBrCl", "space_group": "P-1", "property": "refractive index and optical absorption", "method": {"name": "r²SCAN+rVV10 by independent particles, moved to HSE06's gap, without excitons, local fields, phonons or spin–orbit coupling", "program": "dft", "known_error": "In our tests on 54 crystals with direct gaps over 1.2 eV, it missed the refractive index measured below the gap by 3% on average, while Abbe numbers were about a quarter too high, and absorption near the edge was often only half the measured."}, "notes": ["Local fields would lower the index and the absorption most for light polarised perpendicular to its layers. In our tests on four layered semiconductors, that index less the one within the layers was 0.2 to 0.6 too high, so a large birefringence may be half the real one, and a small one many times too small or of the wrong sign. If p, d or f levels of Te form a band edge, spin–orbit coupling mixes them, which can brighten a weak or forbidden transition, though not one that parity forbids, and can shrink the spread between polarisations.", "The onsets share the error of HSE06's gap. We have no test on such crystals, and in our tests on nine compounds of Pd, Pt or Ir without moments, none an oxide, fluoride or chloride, HSE06 missed the measured gap by 0.3 eV on average, either way.", "Coordinates of k are in the reciprocal axes of the conventional cell."], "caution": "Some of these results are doubtful; see the notes after them.", "structure": {"cell": {"a": 4.015, "b": 6.819, "c": 7.919, "alpha": 71.22, "beta": 84.09, "gamma": 85.25}, "sites": [["Pd", "2i", 0.235, 0.2562, 0.4908], ["Te", "2i", 0.3166, 0.9891, 0.3211], ["Br", "2i", 0.1816, 0.48, 0.7009], ["Cl", "2i", 0.3104, 0.8054, 0.9316]], "relaxed_in": "r²SCAN+rVV10", "starting_structure": "a calculated one, made by putting other elements into a structure from the Materials Project or the Crystallography Open Database and relaxing it with the learned potential PET-OMat"}, "values": {"refractive_index_at_long_wavelengths": 3.15, "electronic_permittivity": 9.92, "refractive_index_at_589_nm": 4.34, "refractive_index_at_589_nm_by_polarisation": {"at 20° from c": 3.78, "at 42° from b": 4.48, "at 39° from a": 4.72}, "birefringence_at_long_wavelengths": 0.426, "birefringence_at_589_nm": 0.943, "abbe_number": null, "onset_of_direct_absorption_at_1_per_μm_eV": 1.75, "onset_above_band_gap_eV": 0.27, "onset_of_direct_absorption_at_10_per_μm_eV": 2.03, "direct_absorption_at_589_nm_per_μm": 14, "efficiency_of_an_ideal_solar_cell_0.5_μm_thick_by_direct_absorption_percent": 22.7}, "ground_state": {"method": "r²SCAN+rVV10", "program": "dft", "energy_above_hull_meV_per_atom": 4, "magnetic_order": "none"}, "notes_on_the_results": {"notes": ["Every transition is moved up by 0.56 eV, which makes the least direct gap 1.73 eV, as in HSE06. The band gap in HSE06 is 1.48 eV, and without phonons nothing is absorbed between the two.", "The transition across r²SCAN+rVV10's least direct gap, at a point near k = (0.18, −0.23, 0.25), is weak: its Kane energy 2|p|²/m is 0.42 eV, as a mean over polarisations. The first transition at that point whose mean Kane energy is 1 eV or more lies 0.78 eV higher.", "Some polarisation reaches 1 per μm at 1.73 eV, and at 1.92 eV all of them do, a spread of 0.19 eV. The first polarisation lies at 20° from a and the last at 27° from c, 85° apart.", "Up to 9 eV, the mean ε₂, smoothed by 0.1 eV, has peaks of 17 at 2.8 eV, 16 at 3.5 eV and 3.9 at 7.5 eV.", "Light of 589 nm lies above the direct gap, so the index there is the real part of a complex one, which we haven't tested and which can change fast with the wavelength. The mean index rises by 0.1726 from 656 to 486 nm, for an Abbe number of 19.4, which doesn't count, since the crystal absorbs at or near those wavelengths.", "Sunlight (AM1.5G) offers 29.6 mA/cm² above the band gap of 1.48 eV, of which a film 500 nm thick on a mirror, with no reflection at its front, absorbs 21.0 by direct transitions. With only the radiative loss of a perfect absorber with that gap, a film's efficiency would be 22.7%.", "Spin–orbit coupling, which is left out, narrows the least direct gap by 0.05 eV, and may move the onsets by as much.", "The remaining notes are on the crystal's structure and ground state.", "In our tests on compounds of Rh, Ir, Pd, Pt or Au with oxygen or a halogen, so narrow a gap in r²SCAN+rVV10 was typically 45 to 65% narrower than HSE06's, which may itself be too wide."]}, "run_times": {"this_property": ["HSE06 single point with band energies (8 atoms, 72 k-points, bands at 11 k-points): 35 s on 16 vCPUs (Intel Xeon).", "r²SCAN+rVV10 single point with independent-particle optics (8 atoms, 84 k-points, 96 bands, k·p interpolation between the k-points): 79 s on 4 vCPUs (Intel Xeon).", "r²SCAN+rVV10 single point with independent-particle optics (8 atoms, 84 k-points, 1 k-point for the optics, 23 empty bands): 48 s on 4 vCPUs (Intel Xeon).", "Together these used 18 vCPU-minutes."]}}